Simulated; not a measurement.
{"formula": "K2PbPuCl8", "space_group": "P2/m", "property": "Bader charges", "method": {"name": "r²SCAN+U (U = 1 eV on Pu), with Bader's analysis of the density", "program": "our DFT code", "known_error": "In our tests on over 100 crystals, our DFT code's and VASP's mean charges of an element differed by 0.01 e in the median, and by about 0.3 e at most, in perchlorates, where our DFT code's match a calculation with all the electrons."}, "notes": ["Sites are numbered by element in the order of the structure's list, and are given only where an element's atoms differ by 0.05 e or more.", "A Bader charge is not an oxidation state: in a salt it's usually smaller, and in an alloy it also counts how the atoms share the space.", "Our own script averages the atoms' charges, and gives any maximum of the density on a bond between two like atoms of a non-metal or metalloid to those atoms.", "The values leave out spin–orbit coupling.", "The remaining notes are on the crystal's structure and ground state.", "Without spin–orbit coupling, the gap in r²SCAN+U of a compound of Pb, Bi or Po can be far wider than the real one, as it is in PbTe and Bi₂Te₃.", "r²SCAN+U can choose the wrong magnetic order, or give one to a crystal that really has none."], "caution": "The crystal's structure or ground state is in some doubt; see the notes after the results.", "values": {"mean_charges_e": {"K": 0.87, "Pb": 1.37, "Pu": 2.31, "Cl": -0.68}, "charges_of_unlike_sites_e": {"Cl1": -0.76, "Cl2": -0.66, "Cl3": -0.65}, "mean_basin_volumes_Å3": {"K": 22.0, "Pb": 25.7, "Pu": 18.2, "Cl": 37.1}}, "structure": {"cell": {"a": 6.488, "b": 8.826, "c": 7.155, "beta": 91.42}, "sites": [["K", "2i", 0, 0.2484, 0], ["Pb", "1g", 0.5, 0, 0.5], ["Pu", "1h", 0.5, 0.5, 0.5], ["Cl", "2m", 0.2437, 0, 0.186], ["Cl", "2n", 0.2744, 0.5, 0.1962], ["Cl", "4o", 0.2769, 0.2785, 0.6345]], "relaxed_in": "r²SCAN+U (U = 1 eV on Pu)", "starting_structure": "a calculated one from the Alexandria database"}, "ground_state": {"method": "r²SCAN+U", "program": "our DFT code", "energy_above_hull_meV_per_atom": 65, "magnetic_order": "ferromagnetic", "kind_of_order_is_decided_in_this_method": false}, "notes_on_the_results": {"notes": ["The basins leave out 6% of the cell, where the density is under 0.001 electrons per bohr³.", "The remaining notes are on the crystal's structure and ground state.", "The ground state's moments on plutonium are the spins alone, without the orbital moments that spin–orbit coupling brings. The real moments on plutonium, and their order, may be quite different, or they may vanish.", "The magnetic order is undecided, since the lowest states are too close to rank with confidence.", "An order of the f orbitals strains the crystal by up to 0.8% and shifts atoms by up to 0.05 Å, which is averaged out in the structure that is given."]}, "run_times": {"this_property": ["Our DFT code, r²SCAN+U single point with Bader charges (12 atoms, 96 k-points, spin-polarised): 57 s on 16 vCPUs (Intel Xeon)."]}}